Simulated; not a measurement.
{"formula": "Ca2InBr5", "space_group": "Cmcm", "property": "Bader charges", "method": {"name": "r²SCAN+rVV10, with Bader's analysis of the density", "program": "our DFT code", "known_error": "In our tests on over 100 crystals, our DFT code's and VASP's mean charges of an element differed by 0.01 e in the median, and by about 0.3 e at most, in perchlorates, where our DFT code's match a calculation with all the electrons."}, "notes": ["A Bader charge is not an oxidation state: in a salt it's usually smaller, and in an alloy it also counts how the atoms share the space.", "Our own script averages the atoms' charges, and gives any maximum of the density on a bond between two like atoms of a non-metal or metalloid to those atoms.", "The remaining notes are on the crystal's structure and ground state.", "The gap of a halide in r²SCAN+rVV10 is typically 25 to 35% too narrow, by our tests."], "structure": {"cell": {"a": 5.731, "b": 12.981, "c": 14.174}, "sites": [["Ca", "8f", 0, 0.1477, 0.0601], ["In", "4c", 0, 0.4646, 0.25], ["Br", "4c", 0, 0.2293, 0.25], ["Br", "8f", 0, 0.0581, 0.6252], ["Br", "8f", 0, 0.3455, 0.5374]], "relaxed_in": "r²SCAN+rVV10", "starting_structure": "a calculated one from the Alexandria database"}, "values": {"mean_charges_e": {"Ca": 1.56, "In": 0.76, "Br": -0.78}, "mean_basin_volumes_Å3": {"Ca": 13.7, "In": 33.7, "Br": 39.9}}, "ground_state": {"method": "r²SCAN+rVV10", "program": "our DFT code", "energy_above_hull_meV_per_atom": 31, "magnetic_order": "none"}, "run_times": {"this_property": ["Our DFT code, r²SCAN+rVV10 single point with Bader charges (16 atoms, 80 k-points): 15 s on 16 vCPUs (Intel Xeon)."]}}